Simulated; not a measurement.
{"material": "amorphous Ca₀.₉Al₀.₁O₁.₀₅ on GaAs", "family": "amorphous insulators on silicon, germanium and other cubic channels", "design": {"channel": "GaAs", "host": "Ca", "guest": "Al", "share": 0.1, "nitrogen": 0}, "what": "one periodic stack of amorphous Ca₀.₉Al₀.₁O₁.₀₅ and GaAs(001), with two interfaces", "formula": "Al8Ca67Ga48As40O91", "method": "A stack is periodic, with two abrupt interfaces on GaAs(001), and has no native oxide, interlayer, hydrogen or fixed charge. Both of the channel's faces end in Ga. The insulator has just enough extra anions to take the electrons of the faces' cut bonds. The insulator was melted and quenched between the faces by the learned potential PET-MAD, with every mass set to 25 u, under restraints that keep the channel whole, its back bonds free of anions, the anions apart and the film unpolarised. Then r²SCAN relaxed it for up to about eight steps at one k-point, with the channel's inner planes held, and lined up the two sides by the potentials at their atoms. The insulator's edges are medians over 6 cells of the glass alone, which PET-MAD quenched and r²SCAN relaxed. They are from PBE0 with 1/ε∞ of exact exchange, in one snapshot of PET-MAD's zero-point and 300 K vibrations. The channel's edges are HSE06's at r²SCAN's lattice, with the valence edge raised as spin–orbit coupling raises r²SCAN's. The code is our DFT code, but for the channel's lattice and spin–orbit shift and the glass's ε∞, which are VASP's.", "check_against_measurements": {"summary": "This method failed its check, against internal photoemission from one group on 12 channels and photoemission from seven groups on silicon. Between channels, a change in the insulator's conduction edge over the channel's valence edge was 0.68 eV off (root mean square), where 0.5 was allowed and predicting no change gives 0.70. A change of insulator was 0.69 eV off for electrons, against 0.64, and 0.87 for holes, against 0.92. Without silica, both were about twice as far off as predicting no change. Against internal photoemission, the conduction edges of insulators other than silica lay 0.5 eV too low on silicon, on average, and 0.5 eV too high on germanium. Barriers for holes were 0.7 eV too high on average, and Al₂O₃'s and HfO₂'s on silicon 0.9 to 2.3 eV too high. Nine of the alloy channels weren't compared, SiGe among them. The channel's gap, which the barrier for electrons subtracts, is unchecked, as are the density, the permittivity and the bonds.", "properties": {}}, "caveats": ["The potential feels no long-range field, and it sets where the ions near the interface end up, and so the interface's dipole. Melting eight pairs again in r²SCAN moved their mean barriers by up to 0.7 eV, and the standard errors leave that out.", "A stack has a gap if r²SCAN gives it over 0.3 eV at its one k-point. The others are averaged in, and the mean is unsound if they are the majority.", "By our own rule, a cell is partly crystallised if its cations' strongest Bragg peak is over half a perfect crystal's. Glassy ones have 0.15 to 0.4 of it, and some lie between.", "The hybrid's gaps of these glasses can miss those of real films by about 2 eV either way. Silica's is 9.9 eV against a measured 8.9 (Afanas'ev and Stesmans, 2000)."], "this_stack": {"electron_barrier_ev": 1.456, "hole_barrier_ev": 2.61, "r2scan_gap_at_one_k_point_ev": 1.485}, "mean_of_all_stacks": {"electron_barrier_ev": 1.645, "hole_barrier_ev": 2.421, "percent_with_a_gap": 100.0}, "partly_crystallised": false, "strongest_bragg_peak_of_the_cations": 0.168, "mean_atom_of_the_channel_faces": {"bonds_to_insulator_anions": 2.0, "bonds_to_insulator_cations": 0.0, "bonds_along_the_face": 0.0, "share_with_under_four_bonds": 0.0}, "largest_force_left_ev_angstrom": 0.302, "quench_ps": 13.8, "structure_from_learned_potential": {"lattice_angstrom": [[11.336, 0.0, 0.0], [0.0, 11.336, 0.0], [0.0, 0.0, 39.927]], "sites_fractional": [["Ga", 0.9726, 0.9954, 0.3565], ["Ga", 0.291, 0.2516, 0.3595], ["Ga", 0.0102, 0.4721, 0.3552], ["Ga", 0.2792, 0.795, 0.3567], ["Ga", 0.5022, 0.998, 0.3561], ["Ga", 0.7643, 0.2949, 0.3607], ["Ga", 0.4856, 0.4902, 0.3566], ["Ga", 0.7789, 0.7674, 0.3563], ["As", 0.1422, 0.3597, 0.3205], ["As", 0.3851, 0.1225, 0.3192], ["As", 0.1264, 0.8897, 0.3219], ["As", 0.372, 0.6326, 0.322], ["As", 0.6286, 0.3869, 0.3207], ["As", 0.8594, 0.1329, 0.3224], ["As", 0.6343, 0.8748, 0.3214], ["As", 0.8914, 0.6235, 0.3222], ["Ga", 0.9989, 0.2465, 0.2859], ["Ga", 0.2506, 0.0044, 0.284], ["Ga", 0.0083, 0.7541, 0.2854], ["Ga", 0.2517, 0.5016, 0.2849], ["Ga", 0.506, 0.2545, 0.2846], ["Ga", 0.7508, 0.0035, 0.2845], ["Ga", 0.5023, 0.7499, 0.2853], ["Ga", 0.756, 0.5071, 0.2848], ["As", 0.125, 0.125, 0.2484], ["As", 0.375, 0.375, 0.2484], ["As", 0.125, 0.625, 0.2484], ["As", 0.375, 0.875, 0.2484], ["As", 0.625, 0.125, 0.2484], ["As", 0.875, 0.375, 0.2484], ["As", 0.625, 0.625, 0.2484], ["As", 0.875, 0.875, 0.2484], ["Ga", 0.0, 0.0, 0.213], ["Ga", 0.25, 0.25, 0.213], ["Ga", 0.0, 0.5, 0.213], ["Ga", 0.25, 0.75, 0.213], ["Ga", 0.5, 0.0, 0.213], ["Ga", 0.75, 0.25, 0.213], ["Ga", 0.5, 0.5, 0.213], ["Ga", 0.75, 0.75, 0.213], ["As", 0.125, 0.375, 0.1775], ["As", 0.375, 0.125, 0.1775], ["As", 0.125, 0.875, 0.1775], ["As", 0.375, 0.625, 0.1775], ["As", 0.625, 0.375, 0.1775], ["As", 0.875, 0.125, 0.1775], ["As", 0.625, 0.875, 0.1775], ["As", 0.875, 0.625, 0.1775], ["Ga", 0.0, 0.25, 0.142], ["Ga", 0.25, 0.0, 0.142], ["Ga", 0.0, 0.75, 0.142], ["Ga", 0.25, 0.5, 0.142], ["Ga", 0.5, 0.25, 0.142], ["Ga", 0.75, 0.0, 0.142], ["Ga", 0.5, 0.75, 0.142], ["Ga", 0.75, 0.5, 0.142], ["As", 0.125, 0.125, 0.1065], ["As", 0.375, 0.375, 0.1065], ["As", 0.125, 0.625, 0.1065], ["As", 0.375, 0.875, 0.1065], ["As", 0.625, 0.125, 0.1065], ["As", 0.875, 0.375, 0.1065], ["As", 0.625, 0.625, 0.1065], ["As", 0.875, 0.875, 0.1065], ["Ga", 0.0059, 0.0034, 0.0698], ["Ga", 0.2518, 0.2443, 0.0696], ["Ga", 0.0029, 0.5034, 0.0694], ["Ga", 0.2488, 0.7435, 0.0693], ["Ga", 0.5053, 0.9936, 0.0715], ["Ga", 0.7535, 0.2507, 0.0727], ["Ga", 0.5031, 0.4962, 0.0704], ["Ga", 0.7481, 0.7523, 0.0723], ["As", 0.1303, 0.3764, 0.0317], ["As", 0.3845, 0.112, 0.0348], ["As", 0.1294, 0.875, 0.0337], ["As", 0.3795, 0.6124, 0.0319], ["As", 0.6406, 0.3779, 0.0369], ["As", 0.8797, 0.1408, 0.0356], ["As", 0.6302, 0.8727, 0.0348], ["As", 0.8724, 0.64, 0.0357], ["Ga", 0.9629, 0.2954, 0.9971], ["Ga", 0.2969, 0.9496, 0.9995], ["Ga", 0.9578, 0.8001, 0.0006], ["Ga", 0.3143, 0.4411, 0.9967], ["Ga", 0.5381, 0.2267, 0.0061], ["Ga", 0.7506, 0.0154, 0.0031], ["Ga", 0.5178, 0.7333, 0.999], ["Ga", 0.7419, 0.5242, 0.0001], ["O", 0.4084, 0.1467, 0.4657], ["O", 0.5722, 0.2556, 0.8319], ["Ca", 0.0146, 0.8652, 0.733], ["O", 0.0335, 0.0426, 0.7608], ["Ca", 0.8889, 0.685, 0.6475], ["O", 0.4177, 0.5702, 0.7246], ["O", 0.6679, 0.5695, 0.7293], ["O", 0.6936, 0.5122, 0.5538], ["O", 0.159, 0.5513, 0.8493], ["Ca", 0.0504, 0.2591, 0.4021], ["O", 0.6039, 0.3823, 0.4676], ["Ca", 0.0686, 0.5311, 0.9656], ["Ca", 0.0487, 0.7722, 0.916], ["O", 0.9791, 0.6269, 0.7973], ["O", 0.7265, 0.7019, 0.395], ["Al", 0.034, 0.5649, 0.8753], ["Ca", 0.1912, 0.6951, 0.8058], ["Al", 0.8617, 0.1916, 0.5904], ["Ca", 0.163, 0.9765, 0.509], ["Ca", 0.5576, 0.6203, 0.6823], ["Ca", 0.897, 0.4372, 0.5529], ["O", 0.8268, 0.3322, 0.5098], ["Ca", 0.0258, 0.9338, 0.4326], ["O", 0.022, 0.7179, 0.9669], ["O", 0.5009, 0.5487, 0.3995], ["Ca", 0.5155, 0.0788, 0.7891], ["O", 0.6225, 0.6439, 0.462], ["Ca", 0.9288, 0.0959, 0.862], ["O", 0.8868, 0.3925, 0.7575], ["Ca", 0.5301, 0.4517, 0.8338], ["Ca", 0.3075, 0.6523, 0.8775], ["O", 0.4524, 0.2295, 0.919], ["O", 0.2651, 0.0612, 0.8851], ["Ca", 0.8806, 0.9776, 0.6393], ["Ca", 0.964, 0.3667, 0.6333], ["O", 0.9069, 0.8134, 0.6045], ["Ca", 0.3016, 0.2182, 0.9542], ["O", 0.6488, 0.7017, 0.8416], ["Al", 0.5296, 0.7503, 0.816], ["O", 0.8911, 0.2306, 0.8163], ["Ca", 0.7416, 0.2954, 0.8574], ["Ca", 0.9894, 0.6816, 0.5689], ["O", 0.8448, 0.8222, 0.7648], ["O", 0.9766, 0.2725, 0.573], ["O", 0.797, 0.1694, 0.8986], ["O", 0.8688, 0.4276, 0.9787], ["O", 0.9958, 0.556, 0.5186], ["O", 0.8378, 0.9564, 0.8357], ["O", 0.9396, 0.6888, 0.8734], ["O", 0.2788, 0.4507, 0.4546], ["Ca", 0.4588, 0.5324, 0.4705], ["O", 0.2258, 0.1784, 0.5117], ["O", 0.7746, 0.1128, 0.4536], ["Ca", 0.5146, 0.418, 0.927], ["O", 0.1146, 0.5754, 0.9131], ["Ca", 0.3353, 0.406, 0.7503], ["O", 0.6982, 0.3157, 0.4017], ["Al", 0.839, 0.0181, 0.4835], ["Ca", 0.4209, 0.1711, 0.8643], ["O", 0.923, 0.5322, 0.6058], ["O", 0.6895, 0.4215, 0.9017], ["O", 0.921, 0.6054, 0.7034], ["O", 0.5117, 0.4333, 0.7768], ["O", 0.3837, 0.7217, 0.8299], ["Ca", 0.5335, 0.7407, 0.4156], ["Ca", 0.8186, 0.3097, 0.4538], ["O", 0.0781, 0.8291, 0.5371], ["O", 0.4031, 0.4776, 0.883], ["Ca", 0.6833, 0.808, 0.4885], ["O", 0.3451, 0.0853, 0.8155], ["O", 0.9433, 0.438, 0.8762], ["Al", 0.222, 0.7639, 0.4369], ["O", 0.8192, 0.0474, 0.5842], ["Ca", 0.6713, 0.9022, 0.8591], ["Ca", 0.7203, 0.4836, 0.6104], ["O", 0.0785, 0.5048, 0.3959], ["Ca", 0.2408, 0.2636, 0.459], ["Ca", 0.0171, 0.2414, 0.7675], ["O", 0.031, 0.9704, 0.8993], ["O", 0.2527, 0.1965, 0.4016], ["O", 0.3998, 0.8852, 0.3769], ["O", 0.4096, 0.8461, 0.9787], ["O", 0.434, 0.3334, 0.984], ["O", 0.2004, 0.7979, 0.7575], ["Ca", 0.6238, 0.8591, 0.6421], ["Ca", 0.4031, 0.7959, 0.7379], ["O", 0.2345, 0.0302, 0.9631], ["O", 0.6727, 0.6576, 0.6373], ["O", 0.7775, 0.3919, 0.658], ["Ca", 0.4085, 0.8517, 0.5611], ["Ca", 0.7106, 0.2138, 0.646], ["O", 0.8689, 0.5278, 0.4478], ["O", 0.3875, 0.3718, 0.3743], ["Ca", 0.6443, 0.3314, 0.5318], ["Al", 0.1638, 0.948, 0.8774], ["O", 0.0134, 0.07, 0.395], ["Ca", 0.2261, 0.418, 0.8971], ["Ca", 0.7726, 0.7545, 0.7163], ["Ca", 0.7654, 0.5747, 0.8725], ["O", 0.909, 0.3567, 0.3711], ["O", 0.813, 0.7417, 0.5294], ["O", 0.2253, 0.9133, 0.4517], ["Ca", 0.769, 0.6439, 0.7895], ["O", 0.5443, 0.9044, 0.8171], ["Ca", 0.8062, 0.4525, 0.7091], ["Ca", 0.9768, 0.7381, 0.4959], ["Ca", 0.5165, 0.2827, 0.418], ["O", 0.1491, 0.8883, 0.8357], ["O", 0.7445, 0.4691, 0.823], ["O", 0.6752, 0.0331, 0.6629], ["O", 0.0124, 0.2419, 0.9559], ["Al", 0.3746, 0.131, 0.5108], ["O", 0.5679, 0.8065, 0.6978], ["O", 0.3566, 0.6998, 0.4482], ["O", 0.6206, 0.6155, 0.9799], ["Ca", 0.8975, 0.917, 0.5519], ["Ca", 0.0277, 0.5423, 0.7476], ["Ca", 0.9469, 0.4328, 0.8163], ["Ca", 0.835, 0.0192, 0.7817], ["O", 0.7218, 0.2695, 0.5888], ["Ca", 0.0177, 0.2336, 0.5143], ["Ca", 0.6614, 0.7127, 0.5643], ["O", 0.152, 0.3943, 0.7628], ["Ca", 0.0653, 0.4935, 0.4652], ["Ca", 0.4185, 0.842, 0.4832], ["O", 0.3606, 0.9782, 0.5218], ["O", 0.5244, 0.9857, 0.8907], ["O", 0.8967, 0.8545, 0.6839], ["Ca", 0.8607, 0.339, 0.9238], ["O", 0.5649, 0.8885, 0.5896], ["O", 0.7272, 0.9964, 0.5141], ["O", 0.8775, 0.9323, 0.9816], ["Ca", 0.373, 0.9241, 0.8454], ["Ca", 0.9437, 0.6554, 0.4106], ["O", 0.9758, 0.0443, 0.5018], ["Ca", 0.2279, 0.9941, 0.7773], ["O", 0.9012, 0.1822, 0.6343], ["Ca", 0.6362, 0.0534, 0.5632], ["Ca", 0.713, 0.3061, 0.7822], ["Ca", 0.2795, 0.5308, 0.4043], ["O", 0.2413, 0.8271, 0.8974], ["Ca", 0.3641, 0.0274, 0.4205], ["Ca", 0.723, 0.9781, 0.4147], ["O", 0.5492, 0.6904, 0.7763], ["Ca", 0.5958, 0.0081, 0.7146], ["O", 0.5147, 0.7559, 0.526], ["O", 0.8828, 0.8756, 0.3781], ["O", 0.038, 0.2943, 0.4577], ["O", 0.5639, 0.9141, 0.4503], ["Ca", 0.6906, 0.5208, 0.4202], ["Ca", 0.5964, 0.0984, 0.4789], ["Al", 0.5374, 0.5603, 0.7529], ["O", 0.6406, 0.1222, 0.9813], ["O", 0.2461, 0.4235, 0.9546], ["O", 0.5464, 0.0819, 0.3936], ["O", 0.4214, 0.9881, 0.7453], ["Ca", 0.9592, 0.8086, 0.8263], ["O", 0.5121, 0.1733, 0.5291], ["O", 0.0796, 0.7163, 0.4487], ["Ca", 0.7642, 0.5447, 0.4965], ["O", 0.6828, 0.1226, 0.7578], ["Ca", 0.029, 0.046, 0.952], ["Ca", 0.6215, 0.1214, 0.923], ["O", 0.8562, 0.8847, 0.4599], ["O", 0.2094, 0.7349, 0.3937], ["Ca", 0.3677, 0.9443, 0.9257]]}, "structure_after_r2scan": {"lattice_angstrom": [[11.336, 0.0, 0.0], [0.0, 11.336, 0.0], [0.0, 0.0, 39.927]], "sites_fractional": [["Ga", 0.9691, 0.9908, 0.3571], ["Ga", 0.2789, 0.2523, 0.3573], ["Ga", 0.0015, 0.4702, 0.3536], ["Ga", 0.2613, 0.7873, 0.3571], ["Ga", 0.4881, 0.9913, 0.3562], ["Ga", 0.7574, 0.2925, 0.3586], ["Ga", 0.4747, 0.4917, 0.3548], ["Ga", 0.7694, 0.7697, 0.3558], ["As", 0.1355, 0.3603, 0.3188], ["As", 0.3785, 0.1203, 0.3187], ["As", 0.1194, 0.8877, 0.3211], ["As", 0.3645, 0.6343, 0.3211], ["As", 0.6214, 0.3876, 0.3197], ["As", 0.856, 0.1291, 0.3223], ["As", 0.6271, 0.8764, 0.3208], ["As", 0.8832, 0.6233, 0.3224], ["Ga", 0.9947, 0.243, 0.2857], ["Ga", 0.2474, 0.0011, 0.2839], ["Ga", 0.0042, 0.7515, 0.2855], ["Ga", 0.2498, 0.5, 0.2845], ["Ga", 0.5028, 0.2519, 0.2845], ["Ga", 0.7484, 0.0016, 0.2843], ["Ga", 0.4997, 0.7493, 0.2852], ["Ga", 0.7531, 0.5052, 0.2846], ["As", 0.125, 0.125, 0.2484], ["As", 0.375, 0.375, 0.2484], ["As", 0.125, 0.625, 0.2484], ["As", 0.375, 0.875, 0.2484], ["As", 0.625, 0.125, 0.2484], ["As", 0.875, 0.375, 0.2484], ["As", 0.625, 0.625, 0.2484], ["As", 0.875, 0.875, 0.2484], ["Ga", 0.0, 0.0, 0.213], ["Ga", 0.25, 0.25, 0.213], ["Ga", 0.0, 0.5, 0.213], ["Ga", 0.25, 0.75, 0.213], ["Ga", 0.5, 0.0, 0.213], ["Ga", 0.75, 0.25, 0.213], ["Ga", 0.5, 0.5, 0.213], ["Ga", 0.75, 0.75, 0.213], ["As", 0.125, 0.375, 0.1775], ["As", 0.375, 0.125, 0.1775], ["As", 0.125, 0.875, 0.1775], ["As", 0.375, 0.625, 0.1775], ["As", 0.625, 0.375, 0.1775], ["As", 0.875, 0.125, 0.1775], ["As", 0.625, 0.875, 0.1775], ["As", 0.875, 0.625, 0.1775], ["Ga", 0.0, 0.25, 0.142], ["Ga", 0.25, 0.0, 0.142], ["Ga", 0.0, 0.75, 0.142], ["Ga", 0.25, 0.5, 0.142], ["Ga", 0.5, 0.25, 0.142], ["Ga", 0.75, 0.0, 0.142], ["Ga", 0.5, 0.75, 0.142], ["Ga", 0.75, 0.5, 0.142], ["As", 0.125, 0.125, 0.1065], ["As", 0.375, 0.375, 0.1065], ["As", 0.125, 0.625, 0.1065], ["As", 0.375, 0.875, 0.1065], ["As", 0.625, 0.125, 0.1065], ["As", 0.875, 0.375, 0.1065], ["As", 0.625, 0.625, 0.1065], ["As", 0.875, 0.875, 0.1065], ["Ga", 0.0048, 0.004, 0.0696], ["Ga", 0.2507, 0.2438, 0.0693], ["Ga", 0.0026, 0.5024, 0.0693], ["Ga", 0.2487, 0.7426, 0.0695], ["Ga", 0.5034, 0.9948, 0.0712], ["Ga", 0.7528, 0.2523, 0.0717], ["Ga", 0.501, 0.4975, 0.0703], ["Ga", 0.7475, 0.7525, 0.0717], ["As", 0.1273, 0.3733, 0.0306], ["As", 0.3785, 0.1091, 0.0338], ["As", 0.1247, 0.8706, 0.0343], ["As", 0.3774, 0.6133, 0.0315], ["As", 0.6348, 0.3771, 0.0359], ["As", 0.8786, 0.1407, 0.0339], ["As", 0.627, 0.8743, 0.0345], ["As", 0.8717, 0.6366, 0.0351], ["Ga", 0.9608, 0.2902, 0.9934], ["Ga", 0.2883, 0.9418, 0.9989], ["Ga", 0.9539, 0.799, 1.0], ["Ga", 0.3073, 0.4446, 0.9962], ["Ga", 0.5304, 0.2266, 0.0047], ["Ga", 0.7445, 0.0166, 0.002], ["Ga", 0.5143, 0.736, 0.9984], ["Ga", 0.7358, 0.524, 0.9997], ["O", 0.3703, 0.0993, 0.4681], ["O", 0.5181, 0.2251, 0.8296], ["Ca", 0.9516, 0.8347, 0.7342], ["O", 0.972, 0.0136, 0.7593], ["Ca", 0.8274, 0.6625, 0.6466], ["O", 0.3701, 0.5378, 0.7181], ["O", 0.6222, 0.5589, 0.7274], ["O", 0.65, 0.4984, 0.5491], ["O", 0.0863, 0.5294, 0.8439], ["Ca", 0.0445, 0.2607, 0.4008], ["O", 0.5559, 0.3265, 0.4657], ["Ca", 0.0504, 0.5294, 0.9668], ["Ca", 0.9886, 0.7456, 0.9129], ["O", 0.9183, 0.5963, 0.7892], ["O", 0.6998, 0.7202, 0.3942], ["Al", 0.9726, 0.5317, 0.8734], ["Ca", 0.1281, 0.6668, 0.8018], ["Al", 0.8248, 0.1741, 0.5906], ["Ca", 0.1284, 0.9643, 0.514], ["Ca", 0.512, 0.5894, 0.6768], ["Ca", 0.861, 0.4015, 0.5545], ["O", 0.797, 0.3263, 0.5053], ["Ca", 0.0036, 0.9527, 0.4375], ["O", 0.0144, 0.718, 0.9653], ["O", 0.4894, 0.5416, 0.3986], ["Ca", 0.4547, 0.0483, 0.7877], ["O", 0.6104, 0.6182, 0.4618], ["Ca", 0.8709, 0.066, 0.8618], ["O", 0.8253, 0.3597, 0.7553], ["Ca", 0.468, 0.4171, 0.8302], ["Ca", 0.2405, 0.6086, 0.8731], ["O", 0.3975, 0.1957, 0.9206], ["O", 0.2114, 0.0239, 0.8817], ["Ca", 0.822, 0.9609, 0.6421], ["Ca", 0.8913, 0.3749, 0.6444], ["O", 0.8546, 0.7997, 0.6065], ["Ca", 0.2705, 0.2048, 0.9631], ["O", 0.5885, 0.6686, 0.837], ["Al", 0.4683, 0.7186, 0.812], ["O", 0.8309, 0.1971, 0.8134], ["Ca", 0.6886, 0.27, 0.8565], ["Ca", 0.9335, 0.6643, 0.5685], ["O", 0.7823, 0.7994, 0.7665], ["O", 0.9384, 0.2216, 0.5653], ["O", 0.7491, 0.1512, 0.8989], ["O", 0.861, 0.4196, 0.9765], ["O", 0.954, 0.5431, 0.5204], ["O", 0.7781, 0.9278, 0.8356], ["O", 0.8776, 0.6564, 0.871], ["O", 0.2583, 0.4432, 0.4552], ["Ca", 0.4421, 0.5198, 0.4694], ["O", 0.1975, 0.1672, 0.5125], ["O", 0.7551, 0.0967, 0.4506], ["Ca", 0.4513, 0.387, 0.9233], ["O", 0.0548, 0.5393, 0.911], ["Ca", 0.2831, 0.3798, 0.7447], ["O", 0.6909, 0.3215, 0.3993], ["Al", 0.8091, 0.0014, 0.4818], ["Ca", 0.3644, 0.1415, 0.8641], ["O", 0.8634, 0.5107, 0.6053], ["O", 0.6319, 0.3962, 0.9004], ["O", 0.8928, 0.5065, 0.6878], ["O", 0.4608, 0.4101, 0.772], ["O", 0.3241, 0.685, 0.8266], ["Ca", 0.5049, 0.7359, 0.4147], ["Ca", 0.7995, 0.2957, 0.4501], ["O", 0.0331, 0.8197, 0.5407], ["O", 0.3329, 0.4279, 0.8778], ["Ca", 0.6515, 0.791, 0.4874], ["O", 0.2868, 0.0531, 0.8142], ["O", 0.8795, 0.4069, 0.873], ["Al", 0.1995, 0.7543, 0.4375], ["O", 0.7573, 0.0344, 0.589], ["Ca", 0.6095, 0.8693, 0.8562], ["Ca", 0.6626, 0.4634, 0.6055], ["O", 0.0696, 0.4973, 0.3944], ["Ca", 0.2291, 0.2541, 0.4603], ["Ca", 0.9585, 0.2099, 0.7641], ["O", 0.9795, 0.9427, 0.897], ["O", 0.2472, 0.2026, 0.4008], ["O", 0.3842, 0.877, 0.376], ["O", 0.4016, 0.8441, 0.9771], ["O", 0.4215, 0.331, 0.9826], ["O", 0.1435, 0.7742, 0.7542], ["Ca", 0.5672, 0.84, 0.6393], ["Ca", 0.342, 0.7749, 0.7334], ["O", 0.2106, 0.0146, 0.9633], ["O", 0.6164, 0.642, 0.6321], ["O", 0.6692, 0.3744, 0.6576], ["Ca", 0.361, 0.8143, 0.5591], ["Ca", 0.653, 0.1911, 0.639], ["O", 0.8576, 0.5235, 0.4452], ["O", 0.3752, 0.3736, 0.3704], ["Ca", 0.6124, 0.3153, 0.5271], ["Al", 0.1079, 0.9137, 0.8738], ["O", 0.0204, 0.0667, 0.3941], ["Ca", 0.1645, 0.3739, 0.904], ["Ca", 0.6818, 0.7606, 0.7197], ["Ca", 0.704, 0.5455, 0.8695], ["O", 0.904, 0.3501, 0.3675], ["O", 0.7799, 0.7331, 0.5306], ["O", 0.1974, 0.9032, 0.4518], ["Ca", 0.7111, 0.6085, 0.786], ["O", 0.4827, 0.8726, 0.8143], ["Ca", 0.735, 0.4151, 0.7077], ["Ca", 0.9473, 0.7322, 0.4962], ["Ca", 0.5055, 0.2801, 0.4109], ["O", 0.0868, 0.8571, 0.8319], ["O", 0.6869, 0.4381, 0.8206], ["O", 0.6232, 0.0145, 0.6619], ["O", 0.0187, 0.237, 0.952], ["Al", 0.3424, 0.1085, 0.5127], ["O", 0.5018, 0.7863, 0.6938], ["O", 0.3384, 0.6949, 0.4471], ["O", 0.6234, 0.6251, 0.9802], ["Ca", 0.8538, 0.9076, 0.5556], ["Ca", 0.9705, 0.4961, 0.74], ["Ca", 0.8899, 0.407, 0.8131], ["Ca", 0.7749, 0.9978, 0.7823], ["O", 0.7008, 0.2728, 0.5853], ["Ca", 0.9912, 0.2157, 0.5104], ["Ca", 0.6193, 0.6948, 0.562], ["O", 0.0987, 0.3564, 0.7555], ["Ca", 0.0457, 0.4843, 0.4668], ["Ca", 0.3871, 0.8548, 0.481], ["O", 0.3215, 0.9608, 0.527], ["O", 0.4724, 0.9632, 0.8878], ["O", 0.8293, 0.8144, 0.6865], ["Ca", 0.8089, 0.3244, 0.9235], ["O", 0.5118, 0.8637, 0.5877], ["O", 0.7013, 0.9869, 0.5131], ["O", 0.8691, 0.9283, 0.9805], ["Ca", 0.3143, 0.8902, 0.8433], ["Ca", 0.9485, 0.6545, 0.41], ["O", 0.9549, 0.0283, 0.4942], ["Ca", 0.1664, 0.966, 0.7762], ["O", 0.8529, 0.1791, 0.6353], ["Ca", 0.5861, 0.0205, 0.5586], ["Ca", 0.6545, 0.2738, 0.7816], ["Ca", 0.2659, 0.523, 0.4049], ["O", 0.1855, 0.7919, 0.8933], ["Ca", 0.3313, 0.0221, 0.4176], ["Ca", 0.7011, 0.9476, 0.4149], ["O", 0.485, 0.6703, 0.7709], ["Ca", 0.5242, 0.0018, 0.7109], ["O", 0.4824, 0.7488, 0.5221], ["O", 0.8775, 0.8718, 0.3774], ["O", 0.0231, 0.2843, 0.456], ["O", 0.5439, 0.8976, 0.4489], ["Ca", 0.6852, 0.5311, 0.4164], ["Ca", 0.5673, 0.1081, 0.4742], ["Al", 0.4841, 0.5385, 0.7482], ["O", 0.6321, 0.1218, 0.9796], ["O", 0.2371, 0.4311, 0.9539], ["O", 0.5258, 0.0758, 0.3939], ["O", 0.3587, 0.9678, 0.7421], ["Ca", 0.8938, 0.7772, 0.8233], ["O", 0.4804, 0.1561, 0.5286], ["O", 0.0679, 0.693, 0.4528], ["Ca", 0.7571, 0.5327, 0.4969], ["O", 0.6199, 0.0927, 0.7556], ["Ca", 0.0123, 0.032, 0.9483], ["Ca", 0.5744, 0.0942, 0.9231], ["O", 0.8289, 0.8659, 0.4593], ["O", 0.1834, 0.7297, 0.3937], ["Ca", 0.3162, 0.9189, 0.9227]]}, "definitions": "The barrier for holes is the channel's valence edge less the insulator's, and that for electrons is the insulator's conduction edge less the channel's. By our own rule, the glass's valence edge passes over one filled level for every 20 anions, which in oxides usually puts it 0.2 to 0.7 eV under the highest, and with nitrogen can put it further. Its conduction edge passes over up to as many empty levels that are spread over fewer than ten atoms.", "run_times": ["r²SCAN and HSE06 on the channel's crystal in our DFT code (8 atoms): 46 s on 16 vCPUs (Intel Xeon).", "melt, quench and vibrations of the glass with PET-MAD, 6 runs (113 atoms): 914 to 3,038 s each on 4 vCPUs (AMD EPYC, Intel Xeon).", "r²SCAN relaxation of the glass in our DFT code, 6 runs (113 atoms): 83 to 1,224 s each on 16 vCPUs (AMD EPYC, Intel Xeon).", "levels of the glass in our DFT code, once with HSE06 and twice with dielectric-dependent PBE0, 6 runs (113 atoms): 298 to 519 s each on 16 vCPUs (AMD EPYC, Intel Xeon).", "melt and quench of the insulator on the channel with PET-MAD, 10 runs (254 atoms): 912 to 3,707 s each on 16 vCPUs (AMD EPYC).", "r²SCAN relaxation of the stack in our DFT code, 10 runs (254 atoms): 466 to 1,104 s each on 16 vCPUs (AMD EPYC, Intel Xeon)."]}